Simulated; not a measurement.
{"formula": "FePd5Au6", "space_group": "Immm", "property": "orbital make-up of the electronic states", "method": {"name": "r²SCAN, with Löwdin's projections of the states", "program": "our DFT code", "known_error": "In our tests on 61 crystals, our DFT code and VASP agreed within 0.05 eV on a centre and 1 point on a share nine times in ten, but another choice of orbitals often changes a share by 10 to 60% of itself, and typically moves a centre by 0.1 eV, or by 0.3 for an early metal's d and 0.7 for a metal's p."}, "notes": ["Our DFT code projects the states on free atoms' orbitals, made orthogonal by Löwdin's method, and our own script averages over energy, so counts and shares are approximate.", "A shell's centre is the mean energy of the middle 80% of its filled states, over all its element's atoms, and its marks are the means around their 10% and 90% points. Its count includes its share of the bonds, so a formally empty shell has one too.", "Energies are from the Fermi level, and states are counted down to −12 eV. A shell may have gaps between its marks, so its centre is a mean and needn't be a level. Weight in a distant band can pull a mark far out, and the centre too.", "Densities of states are of both spins, and are converged to about 5%, except beside narrow peaks and in dips. Those at the Fermi level are averaged over about 0.1 eV, so beside a steep edge they take in its tail.", "The rest of the states lies in shells that aren't named, such as most elements' outer s, or in no orbital, as between the atoms. Most metals' empty p shells aren't projected on, so their neighbours' counts and shares take in part of that weight.", "These states are calculated without spin–orbit coupling, which would split Au 5d.", "The remaining notes are on the crystal's structure and ground state.", "r²SCAN puts the magnetic metals Cr, Fe and Co too low in energy beside many of their compounds, so one that has been made can seem unstable, most of all where that element is among its competing phases.", "r²SCAN can give a metal moments that are too large, or that the real one lacks, and can choose the wrong order."], "structure": {"cell": {"a": 3.984, "b": 8.056, "c": 11.978}, "sites": [["Fe", "2a", 0, 0, 0], ["Pd", "2d", 0.5, 0, 0.5], ["Pd", "4i", 0, 0, 0.33], ["Pd", "4j", 0.5, 0, 0.1557], ["Au", "4h", 0, 0.246, 0.5], ["Au", "8l", 0, 0.2505, 0.1663]], "relaxed_in": "r²SCAN", "starting_structure": "a calculated one from the Alexandria database"}, "values": {"filled_shells": {"Fe 3d": {"electrons_per_atom": 6.4, "centre_eV": -4.07, "lower_mark_eV": -5.9, "upper_mark_eV": -1.1}, "Pd 4d": {"electrons_per_atom": 9.4, "centre_eV": -2.28, "lower_mark_eV": -5.0, "upper_mark_eV": -0.7}, "Au 5d": {"electrons_per_atom": 9.7, "centre_eV": -4.36, "lower_mark_eV": -6.1, "upper_mark_eV": -1.8}}, "states_at_the_fermi_level_per_eV_per_atom": 0.5, "mean_states_per_eV_per_atom_in_ranges_from_the_fermi_level": {"−1.5 to 0 eV": 1.26, "−0.3 to 0 eV": 0.49, "0 to 0.3 eV": 0.58, "0 to 1.5 eV": 0.46}, "shares_at_the_fermi_level_percent": {"Pd 4d": 34, "Fe 3d": 24, "Au 5d": 14, "the rest": 28}, "states_at_the_fermi_level_per_eV_per_atom_of_its_element": {"Fe 3d": 1.46, "Pd 4d": 0.41, "Au 5d": 0.14}}, "ground_state": {"method": "r²SCAN", "program": "our DFT code", "energy_above_hull_meV_per_atom": 36, "magnetic_order": "ferromagnetic"}, "notes_on_the_results": {"notes": ["Within 1.5 eV of the Fermi level the density of states, per eV and atom and averaged over about 0.1 eV, is highest (1.86) at −1.30 eV. Within 1.5 eV of the Fermi level it is lowest (0.28) at the upper end of that range."]}, "run_times": {"this_property": ["Our DFT code, r²SCAN single point with density of states (12 atoms, 10×10×10 k-mesh, 18×18×18 k-mesh for the density of states, spin-polarised): 3.2 min on 16 vCPUs (AMD EPYC)."]}}